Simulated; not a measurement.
{"formula": "Cs2NaInP2", "space_group": "Ibam", "property": "effective masses", "method": {"name": "r²SCAN+rVV10 without spin–orbit coupling or phonons, as the bare bands' conductivity masses, averaged over each edge's carriers at 300 K", "program": "The DFT code and BoltzTraP2 26.3.1", "known_error": "In our tests against HSE06 with spin–orbit coupling, r²SCAN's mean masses were 8% off for the electrons of 12 semiconductors and 13% off for the holes of nine, which were mostly too light."}, "notes": ["A carrier's mass is the harmonic mean over directions.", "The distance to the next band is the least at one k-point, among the states within 0.1 eV of the edge.", "Coordinates of k are in the reciprocal axes of the conventional cell.", "The remaining notes are on the crystal's structure and ground state.", "The gap in r²SCAN+rVV10 is typically 20 to 30% too narrow, by our tests."], "values": {"electron_mass_mₑ": 0.63, "electron_masses_by_direction_mₑ": {"along a": 0.41, "along c": 0.6, "along b": 1.5}, "electron_density_of_states_mass_mₑ": 0.71, "effective_density_of_conduction_states_at_300_K_per_cm3": 1.5e+19, "conduction_bottom_at": "Γ", "distance_to_the_next_conduction_band_eV": 0.1, "hole_mass_mₑ": 1.2, "hole_masses_by_direction_mₑ": {"along a": 0.56, "along c": 2.0, "along b": 3.7}, "hole_density_of_states_mass_mₑ": 1.6, "effective_density_of_valence_states_at_300_K_per_cm3": 5.2e+19, "valence_top_at": "zone-boundary point k = (0, 1, 0)", "distance_to_the_next_valence_band_eV": 0.07}, "structure": {"cell": {"a": 6.792, "b": 16.158, "c": 6.7}, "sites": [["Cs", "8j", 0.2297, 0.1769, 0], ["Na", "4a", 0, 0, 0.25], ["In", "4b", 0.5, 0, 0.25], ["P", "8j", 0.2139, 0.4114, 0]], "relaxed_in": "r²SCAN+rVV10", "starting_structure": "a calculated one, made by putting other elements into a structure from the Materials Project or the Crystallography Open Database and relaxing it with the learned potential PET-OMat"}, "ground_state": {"method": "r²SCAN+rVV10", "program": "dft", "energy_above_hull_meV_per_atom": 0, "magnetic_order": "none"}, "run_times": {"this_property": ["r²SCAN+rVV10 single point with band energies, 6 runs (12 atoms, 32 k-points): from 8 s (bands at 32 k-points) to 21 s (bands at 320 k-points) on 16 vCPUs (Intel Xeon), summing to 89 s.", "BoltzTraP2, band interpolation and Boltzmann transport (12 atoms, 5 bands, 601 irreducible k-points): 10 s on 4 vCPUs (AMD EPYC).", "Together these used 24 vCPU-minutes."]}}